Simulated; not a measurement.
{"material": "amorphous SiO₂/largely crystalline HfO₂ with an oxide layer of 75% Al and 25% Ac", "family": "dipole layers between amorphous silica and largely crystalline hafnia", "design": {"dopant": "Ac", "codopant": "Al", "share": 75}, "added_cations_1e14_per_cm2": {"Ac": 1.81, "Al": 5.44}, "method": "Learned potentials made this structure. NEP89 quenched the two films, and PET-MAD relaxed them, and then, with every mass set to 25 u, melted the middle of the stack at 5000 K, held it at 3200 K for 4.5 ps, cooled it to 1400 K in 9 ps and then to 100 K, and relaxed it. r²SCAN at 500 eV (PAW, Γ point, dipole correction) then relaxed it for up to 12 steps, towards 0.12 eV/Å. Atoms tagged 0 stayed where the potentials put them, and those tagged 2 moved as one body. The undoped stacks' and crystalline oxides' values were calculated beforehand in the DFT code, with the same PAW files. A threshold shift is the vacuum step of a blank, which is the same stack with a layer of HfO₂, less this stack's.", "check_against_measurements": "This method missed its check: for six elements, differences between mean shifts were 0.32 V off, where 0.25 was allowed and predicting no change gives 0.44. That supports a large change's direction, and not its size. The other quantities are unchecked. No measured shift was compared for Ac. Measured with Al alone, in other stacks: +40 mV for each 10¹⁴/cm² (Suarez-Segovia et al., IEEE Electron Device Letters), and +0.12 V for 0.56 nm of its oxide (Zheng et al., IEEE Transactions on Electron Devices, 2022).", "limits": "There is no silicon channel, gate metal or fixed charge, and the layer was put at the interface by hand. The potentials have no explicit long-range electrostatics. PET-MAD's energies favour large dipoles more than r²SCAN's do, so it probably exaggerates differences between layers. The slab's free faces can set its gap. The melt's height is fixed by an assumed volume for each oxide, which the added thickness mostly repeats.", "note": "This is one small glass. Its step scatters from glass to glass by 0.6 to 1.2 V, depending on the layer, so only the mean of many is a prediction. A state's shares are as the DFT code divides it among the atoms, and another division would give other shares.", "zero_of_the_shifts": "The blank only adds HfO₂ to HfO₂, which should shift nothing, yet its vacuum step lies 0.26 ± 0.05 V from that of the stack with no layer, for an unknown cause. So the zero of these shifts is unsure by about that much, and those from the blank were mostly more negative than the measured ones. This layer's mean shift is negative from the blank and positive from the stack with no layer, so the calculation doesn't show which way it moves a threshold.", "threshold_shift_of_all_cells_V": {"mean": -0.082, "standard_error": 0.082, "cells": 128, "mean_from_the_stack_with_no_layer": 0.183}, "r2SCAN": {"vacuum_step_hafnia_less_silica_eV": -0.319, "slab_gap_eV": 4.33, "highest_filled_state_shares": {"O": 0.95, "Si": 0.0, "Hf": 0.05, "Ac": 0.0, "Al": 0.0}, "lowest_empty_state_shares": {"O": 0.67, "Si": 0.17, "Hf": 0.09, "Ac": 0.05, "Al": 0.03}, "threshold_shift_V": -0.783, "largest_force_left_eV_per_angstrom": 0.094, "dopants": {"Ac": {"effective_coordination_number": 5.34, "oxygen_bond_angstrom": 2.533, "share_of_its_oxygens_on_Si": 0.3, "share_of_its_oxygens_on_Hf": 0.4}, "Al": {"effective_coordination_number": 4.58, "oxygen_bond_angstrom": 1.83, "share_of_its_oxygens_on_Si": 0.38, "share_of_its_oxygens_on_Hf": 0.43}}, "Si_O_Si_bridges": 43, "oxygens_on_one_Si": 10, "O_O_bonds": 0}, "structure_from_the_learned_potentials": {"cell_angstrom": [10.5, 10.5, 29.0], "elements": "O Si O Si O O Si Si O Si O Si O O O O Si O O O O Si Si O O O Si O O O O O Si O O O O Si O O O O Si O O Si Si Si O O O Si O O Si O O O O O O Si Si O O O O O Si Si Si Si O O O O O Hf O Hf O Hf O O O O Hf O O O Hf O O O Hf Hf O O O O O Hf O O O Hf O O O O O Hf Hf Hf Hf Hf Hf O O Hf O O O O Hf Hf O Hf O O Hf O Hf O O O O Hf Hf Hf O O O O O O O O Ac Al O O Ac O Al O Al O Al O Al Al O O", "tags": "11000111100000111010100001100110101010001001010000001100100111111111110012121112111122121221121111122122122212211212212221221212222211112212121111111111111111111111", "positions_angstrom": [[3.617, 8.383, 17.808], [6.807, 1.127, 10.813], [5.775, 4.204, 5.719], [0.482, 7.724, 6.362], [7.397, 4.171, 7.729], [2.094, 3.658, 10.103], [4.259, 0.279, 11.984], [3.586, 6.964, 11.663], [7.024, 3.91, 13.1], [7.151, 4.893, 6.282], [1.87, 5.605, 8.598], [2.647, 4.184, 8.608], [4.549, 8.046, 6.62], [10.038, 4.964, 7.594], [6.887, 2.416, 9.806], [7.067, 5.287, 10.767], [6.307, 6.576, 10.088], [0.224, 9.252, 5.818], [7.492, 7.708, 9.961], [6.677, 8.81, 7.733], [4.557, 9.685, 13.111], [1.114, 0.074, 6.27], [10.056, 5.0, 5.962], [2.691, 8.866, 8.523], [0.391, 0.531, 7.639], [3.004, 5.518, 11.263], [6.451, 1.17, 16.25], [0.072, 7.45, 7.938], [1.223, 1.496, 5.489], [0.188, 5.714, 10.248], [0.199, 1.465, 12.325], [8.544, 4.627, 5.458], [2.666, 9.318, 10.059], [0.797, 4.043, 5.482], [2.881, 1.126, 12.3], [3.434, 2.932, 5.773], [6.856, 10.26, 9.951], [5.918, 7.465, 7.251], [4.088, 4.281, 7.872], [10.306, 6.548, 5.48], [3.258, 7.11, 13.239], [8.363, 1.619, 7.824], [0.286, 5.98, 8.618], [0.972, 4.712, 12.513], [2.669, 10.062, 6.324], [7.985, 4.635, 11.991], [9.507, 0.617, 8.446], [7.537, 9.067, 9.079], [5.611, 6.534, 8.543], [2.092, 7.518, 6.31], [8.942, 9.605, 8.551], [4.738, 3.371, 6.676], [8.094, 1.137, 11.816], [9.814, 1.364, 9.868], [7.131, 2.637, 8.213], [1.788, 3.089, 7.736], [9.061, 3.494, 11.428], [5.706, 2.26, 7.446], [6.842, 6.506, 6.314], [8.825, 5.751, 12.79], [5.5, 1.278, 11.73], [9.438, 1.912, 11.335], [6.365, 3.537, 14.545], [5.123, 7.027, 11.133], [7.213, 2.214, 15.176], [2.565, 7.964, 10.92], [4.024, 10.063, 10.521], [1.425, 10.244, 10.581], [1.436, 0.365, 12.109], [1.493, 4.92, 10.981], [1.808, 2.898, 6.098], [3.081, 8.616, 6.958], [4.79, 3.246, 14.394], [2.035, 9.064, 23.538], [0.229, 0.186, 17.768], [5.535, 9.062, 23.534], [0.012, 3.009, 17.655], [0.298, 6.955, 19.397], [7.232, 8.236, 17.541], [3.786, 2.664, 23.1], [1.982, 0.202, 19.856], [3.748, 1.493, 19.444], [7.376, 5.672, 17.911], [1.894, 2.72, 19.389], [3.788, 4.134, 21.709], [7.288, 4.133, 21.718], [5.45, 4.28, 17.948], [2.044, 6.621, 23.482], [1.963, 8.083, 19.643], [0.285, 4.137, 21.721], [7.285, 2.66, 23.105], [9.029, 7.165, 16.019], [5.558, 0.588, 19.798], [9.035, 6.62, 23.489], [4.011, 7.074, 19.41], [0.198, 1.508, 19.365], [4.623, 6.139, 17.538], [5.341, 7.618, 15.398], [2.088, 5.5, 19.653], [2.039, 3.813, 23.53], [7.29, 1.408, 21.518], [7.067, 6.748, 16.197], [3.794, 6.662, 21.524], [0.278, 1.411, 21.523], [4.533, 3.233, 19.286], [5.538, 5.251, 22.006], [0.283, 9.382, 21.724], [7.288, 6.66, 21.527], [9.1, 5.519, 19.921], [3.784, 9.382, 21.717], [9.034, 3.811, 23.538], [8.931, 4.228, 18.426], [1.766, 4.244, 18.118], [3.787, 7.913, 23.111], [1.98, 9.496, 18.142], [0.285, 7.916, 23.118], [9.036, 5.252, 22.014], [9.352, 10.048, 15.555], [5.537, 1.368, 23.47], [7.286, 7.912, 23.114], [3.784, 1.407, 21.518], [8.993, 0.248, 19.847], [7.288, 9.38, 21.72], [5.537, 6.618, 23.484], [9.147, 9.046, 17.181], [0.284, 2.664, 23.108], [5.575, 5.555, 19.804], [5.536, 10.496, 22.001], [0.288, 6.663, 21.532], [9.034, 9.064, 23.542], [2.034, 10.5, 22.007], [5.533, 3.81, 23.531], [7.232, 7.136, 19.433], [3.052, 8.733, 15.312], [7.165, 3.204, 18.346], [0.554, 8.091, 17.371], [2.034, 1.372, 23.475], [9.034, 10.5, 22.008], [7.405, 1.408, 19.382], [2.039, 5.253, 22.008], [3.12, 0.746, 17.596], [9.032, 1.369, 23.481], [9.11, 2.752, 19.764], [5.581, 8.149, 19.787], [7.524, 0.684, 17.405], [9.125, 8.04, 19.267], [2.165, 2.108, 15.262], [3.34, 3.736, 16.976], [2.738, 4.421, 14.39], [3.531, 2.007, 16.386], [2.278, 6.179, 16.231], [6.519, 4.764, 15.654], [10.32, 1.588, 15.444], [0.664, 7.14, 14.28], [0.395, 6.49, 16.087], [1.33, 9.704, 13.208], [3.722, 7.301, 16.392], [5.274, 2.146, 16.88], [2.004, 8.253, 13.938], [0.106, 5.573, 17.801], [10.354, 5.674, 13.583], [4.743, 9.214, 14.777], [5.643, 10.479, 15.552], [0.125, 4.831, 15.128]]}, "structure_after_r2SCAN": {"cell_angstrom": [10.5, 10.5, 29.0], "elements": "O Si O Si O O Si Si O Si O Si O O O O Si O O O O Si Si O O O Si O O O O O Si O O O O Si O O O O Si O O Si Si Si O O O Si O O Si O O O O O O Si Si O O O O O Si Si Si Si O O O O O Hf O Hf O Hf O O O O Hf O O O Hf O O O Hf Hf O O O O O Hf O O O Hf O O O O O Hf Hf Hf Hf Hf Hf O O Hf O O O O Hf Hf O Hf O O Hf O Hf O O O O Hf Hf Hf O O O O O O O O Ac Al O O Ac O Al O Al O Al O Al Al O O", "tags": "11000111100000111010100001100110101010001001010000001100100111111111110012121112111122121221121111122122122212211212212221221212222211112212121111111111111111111111", "positions_angstrom": [[3.825, 8.516, 17.508], [6.826, 1.138, 10.797], [5.775, 4.204, 5.719], [0.482, 7.724, 6.362], [7.397, 4.171, 7.729], [2.13, 3.671, 10.101], [4.253, 0.371, 11.859], [3.62, 7.034, 11.61], [6.87, 3.884, 12.949], [7.151, 4.893, 6.282], [1.87, 5.605, 8.598], [2.647, 4.184, 8.608], [4.549, 8.046, 6.62], [10.038, 4.964, 7.594], [6.905, 2.431, 9.798], [7.069, 5.28, 10.702], [6.324, 6.581, 10.067], [0.224, 9.252, 5.818], [7.515, 7.702, 9.94], [6.677, 8.81, 7.733], [4.536, 9.709, 12.909], [1.114, 0.074, 6.27], [10.056, 5.0, 5.962], [2.691, 8.866, 8.523], [0.391, 0.531, 7.639], [2.984, 5.624, 11.155], [6.618, 1.126, 16.054], [0.072, 7.45, 7.938], [1.223, 1.496, 5.489], [0.165, 5.729, 10.226], [0.215, 1.526, 12.264], [8.544, 4.627, 5.458], [2.675, 9.415, 10.017], [0.797, 4.043, 5.482], [2.886, 1.214, 12.182], [3.434, 2.932, 5.773], [6.852, 10.263, 9.944], [5.918, 7.465, 7.251], [4.088, 4.281, 7.872], [10.306, 6.548, 5.48], [3.327, 7.134, 13.182], [8.363, 1.619, 7.824], [0.286, 5.98, 8.618], [0.961, 4.733, 12.426], [2.669, 10.062, 6.324], [7.933, 4.618, 11.952], [9.507, 0.617, 8.446], [7.537, 9.067, 9.079], [5.611, 6.534, 8.543], [2.092, 7.518, 6.31], [8.942, 9.605, 8.551], [4.738, 3.371, 6.676], [8.116, 1.12, 11.784], [9.821, 1.393, 9.839], [7.131, 2.637, 8.213], [1.788, 3.089, 7.736], [9.032, 3.498, 11.408], [5.706, 2.26, 7.446], [6.842, 6.506, 6.314], [8.761, 5.712, 12.792], [5.515, 1.349, 11.688], [9.434, 1.929, 11.304], [6.356, 3.462, 14.445], [5.159, 7.055, 11.105], [7.33, 2.227, 14.995], [2.632, 8.106, 10.943], [4.02, 10.23, 10.361], [1.411, 10.313, 10.508], [1.451, 0.439, 12.033], [1.501, 4.958, 10.927], [1.808, 2.898, 6.098], [3.081, 8.616, 6.958], [4.803, 2.96, 14.427], [2.232, 9.202, 23.185], [0.37, 0.303, 17.421], [5.732, 9.2, 23.181], [0.228, 3.132, 17.395], [0.468, 7.113, 19.076], [7.339, 8.313, 17.18], [3.983, 2.803, 22.747], [2.189, 0.329, 19.477], [4.005, 1.589, 19.027], [7.554, 5.752, 17.577], [2.155, 2.838, 19.045], [3.985, 4.272, 21.356], [7.484, 4.271, 21.365], [5.656, 4.391, 17.705], [2.241, 6.759, 23.13], [2.124, 8.23, 19.278], [0.482, 4.275, 21.368], [7.481, 2.798, 22.752], [9.144, 7.204, 15.716], [5.773, 0.649, 19.477], [9.231, 6.758, 23.136], [4.195, 7.229, 19.098], [0.424, 1.644, 19.027], [4.788, 6.253, 17.279], [5.425, 7.66, 15.099], [2.287, 5.629, 19.329], [2.236, 3.951, 23.177], [7.486, 1.546, 21.166], [7.194, 6.818, 15.898], [3.99, 6.8, 21.171], [0.474, 1.549, 21.17], [4.88, 3.298, 19.092], [5.735, 5.39, 21.653], [0.48, 9.521, 21.371], [7.485, 6.799, 21.174], [9.25, 5.678, 19.59], [3.981, 9.52, 21.364], [9.23, 3.95, 23.185], [9.138, 4.34, 18.132], [1.986, 4.37, 17.803], [3.983, 8.052, 22.758], [2.16, 9.632, 17.742], [0.482, 8.054, 22.765], [9.232, 5.39, 21.661], [9.445, 10.107, 15.205], [5.733, 1.506, 23.117], [7.482, 8.051, 22.761], [3.981, 1.546, 21.165], [9.195, 0.396, 19.512], [7.484, 9.518, 21.367], [5.734, 6.756, 23.131], [9.26, 9.177, 16.844], [0.48, 2.802, 22.755], [5.795, 5.685, 19.48], [5.733, 10.634, 21.648], [0.484, 6.801, 21.179], [9.23, 9.202, 23.189], [2.23, 10.638, 21.654], [5.73, 3.948, 23.178], [7.418, 7.244, 19.099], [3.128, 8.837, 15.137], [7.417, 3.279, 17.941], [0.703, 8.205, 16.993], [2.23, 1.51, 23.122], [9.23, 10.638, 21.655], [7.599, 1.539, 19.067], [2.235, 5.391, 21.655], [3.268, 0.855, 17.178], [9.228, 1.508, 23.128], [9.312, 2.89, 19.47], [5.784, 8.266, 19.471], [7.756, 0.644, 17.137], [9.289, 8.181, 18.911], [2.256, 2.327, 15.048], [3.631, 3.835, 16.749], [2.822, 4.546, 14.21], [3.807, 2.155, 15.959], [2.418, 6.238, 16.017], [6.452, 4.759, 15.448], [10.442, 1.7, 15.246], [0.743, 7.181, 14.052], [0.506, 6.598, 15.884], [1.374, 9.786, 13.126], [3.869, 7.363, 16.149], [5.468, 2.04, 16.794], [2.062, 8.323, 13.801], [0.283, 5.698, 17.538], [10.356, 5.719, 13.479], [4.827, 9.267, 14.568], [5.835, 10.48, 15.264], [0.228, 4.899, 14.987]]}, "run_times": ["melt and quench of 2 cells with the learned potential PET-MAD, 64 runs (164 atoms): 2,962 to 7,570 s each on 4 vCPUs (AMD EPYC).", "r²SCAN relaxation, 128 runs (164 atoms): 256 to 1,338 s each on 16 vCPUs (AMD EPYC, Intel Xeon).", "HSE06 single point, 4 runs (164 atoms): 573 to 1,251 s each on 16 vCPUs (AMD EPYC, Intel Xeon)."]}